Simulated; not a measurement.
{"formula": "BaAgP3O9", "space_group": "P2_12_12_1", "property": "electric field gradients and quadrupole couplings", "method": {"name": "r²SCAN", "program": "dft", "known_error": "In our tests on 74 crystals, 83 quadrupole couplings of various elements lay typically 10% from the measured ones, and within 25% four times in five, though small ones can be far off."}, "notes": ["The gradients are for atoms at rest. Vzz is the tensor's principal value of largest size. A coupling is the size of eQVzz/h, for the isotope's tabulated quadrupole moment Q (Stone, IAEA, INDC(NDS)-0833, 2021). A site's number counts its element's sites in the structure's order.", "The remaining notes are on the crystal's structure and ground state.", "r²SCAN puts Cu's and Ag's filled d levels too high, so such a compound's gap is typically 0.8 to 1.5 eV too narrow, and can close."], "caution": "Some of these results are doubtful; see the notes after them.", "values": {"sites": {"Ag": {"Vzz_1e21_V_per_m2": 6.34, "asymmetry": 0.92}, "Ba": {"Vzz_1e21_V_per_m2": -7.62, "asymmetry": 0.72, "isotope": "137Ba", "quadrupole_coupling_size_MHz": 43.5, "highest_NQR_line_MHz": 23.6}, "P1": {"Vzz_1e21_V_per_m2": -6.6, "asymmetry": 0.88}, "P2": {"Vzz_1e21_V_per_m2": -8.36, "asymmetry": 0.7}, "P3": {"Vzz_1e21_V_per_m2": -7.2, "asymmetry": 0.86}, "O1": {"Vzz_1e21_V_per_m2": 8.1, "asymmetry": 0.35, "Vzz_axis": "towards a neighbouring P", "isotope": "17O", "quadrupole_coupling_size_MHz": 5.02, "highest_NQR_line_MHz": 1.47}, "O2": {"Vzz_1e21_V_per_m2": 8.19, "asymmetry": 0.41, "Vzz_axis": "towards a neighbouring P", "isotope": "17O", "quadrupole_coupling_size_MHz": 5.07, "highest_NQR_line_MHz": 1.47}, "O3": {"Vzz_1e21_V_per_m2": 12.5, "asymmetry": 0.63, "Vzz_axis": "at 27° to its shortest bond (to P)", "isotope": "17O", "quadrupole_coupling_size_MHz": 7.74, "highest_NQR_line_MHz": 2.18}, "O4": {"Vzz_1e21_V_per_m2": 12.5, "asymmetry": 0.64, "Vzz_axis": "at 27° to its shortest bond (to P)", "isotope": "17O", "quadrupole_coupling_size_MHz": 7.76, "highest_NQR_line_MHz": 2.18}, "O5": {"Vzz_1e21_V_per_m2": 13.1, "asymmetry": 0.57, "Vzz_axis": "along b", "isotope": "17O", "quadrupole_coupling_size_MHz": 8.14, "highest_NQR_line_MHz": 2.31}, "O6": {"Vzz_1e21_V_per_m2": 7.83, "asymmetry": 0.12, "Vzz_axis": "towards a neighbouring P", "isotope": "17O", "quadrupole_coupling_size_MHz": 4.84, "highest_NQR_line_MHz": 1.45}, "O7": {"Vzz_1e21_V_per_m2": 8.09, "asymmetry": 0.32, "Vzz_axis": "towards a neighbouring P", "isotope": "17O", "quadrupole_coupling_size_MHz": 5.01, "highest_NQR_line_MHz": 1.47}, "O8": {"Vzz_1e21_V_per_m2": 8.13, "asymmetry": 0.26, "Vzz_axis": "towards a neighbouring P", "isotope": "17O", "quadrupole_coupling_size_MHz": 5.03, "highest_NQR_line_MHz": 1.49}, "O9": {"Vzz_1e21_V_per_m2": 7.84, "asymmetry": 0.36, "Vzz_axis": "towards a neighbouring P", "isotope": "17O", "quadrupole_coupling_size_MHz": 4.85, "highest_NQR_line_MHz": 1.42}}}, "structure": {"cell": {"a": 5.91, "b": 11.113, "c": 12.358}, "sites": [["Ag", "4a", 0.1029, 0.0166, 0.3665], ["Ba", "4a", 0.0958, 0.3904, 0.4187], ["P", "4a", 0.0896, 0.2956, 0.6854], ["P", "4a", 0.1055, 0.6537, 0.6432], ["P", "4a", 0.1113, 0.9138, 0.6317], ["O", "4a", -0.0075, 0.0627, 0.9308], ["O", "4a", 0.0139, 1.001, 0.5526], ["O", "4a", 0.0837, 0.1797, 0.763], ["O", "4a", 0.0766, 0.4021, 0.7732], ["O", "4a", 0.1062, 0.7815, 0.5806], ["O", "4a", 0.1154, 0.7979, 0.886], ["O", "4a", 0.1633, 0.0587, 0.1796], ["O", "4a", 0.1733, 0.3673, 0.1978], ["O", "4a", 0.1886, 0.6994, 0.1287]], "relaxed_in": "r²SCAN", "starting_structure": "a measured one from the Crystallography Open Database"}, "ground_state": {"method": "r²SCAN", "program": "dft", "energy_above_hull_meV_per_atom": 0, "magnetic_order": "none"}, "notes_on_the_results": {"notes": ["By Löwdin's projections, O3's p orbital along the axis of Vzz holds 1.48 electrons, and the two across it 1.80 each on average; O4's p orbital along the axis of Vzz holds 1.48 electrons, and the two across it 1.79 each on average; O5's p orbital along the axis of Vzz holds 1.47 electrons, and the two across it 1.80 each on average. These counts move charge from anions to cations, so they compare only between sites with like neighbours, and to about 0.03 electron. In our tests such counts followed large changes of a gradient, but not always those of about 10%.", "Where the asymmetry is near 1, Vzz's sign and axis say little."]}, "run_times": {"this_property": ["r²SCAN single point with electric field gradients (56 atoms, 60 k-points): 44 s on 16 vCPUs (AMD EPYC).", "r²SCAN single point (56 atoms, 60 k-points): 80 s on 16 vCPUs (AMD EPYC).", "Together these used 33 vCPU-minutes."]}}